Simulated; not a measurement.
{"formula": "Al2Si2O5(OH)4", "space_group": "P1", "property": "large polarons", "method": {"name": "r²SCAN+rVV10, by Fröhlich's model and Feynman's solution of it, from the band masses, the Born charges and the vibrations at Γ, with the response to a field in r²SCAN", "program": "dft", "known_error": "In our tests on six simple semiconductors and halides, the electrons' coupling lay within 20% of the value that follows from measurements in five (listed by Devreese, arXiv:cond-mat/0004497) and was half of it in CuCl (whose measured phonon we took from memory), and holes, edges of d or f bands and compounds of Pb, Bi or Po weren't tested."}, "notes": ["Masses are in electron masses, at the polar phonons' energy from each band edge, and α is the Fröhlich coupling. The model leaves out short-range forces, which can trap a carrier whatever its α.", "Here k is in the reciprocal vectors of the cell that is given.", "The remaining notes are on the crystal's structure and ground state.", "The gap in r²SCAN+rVV10 is typically 20 to 30% too narrow, by our tests."], "caution": "Some of these results are doubtful; see the notes after them.", "values": {"electron_frohlich_coupling": 2.05, "electron_polaron_binding_meV": 188, "electron_polaron_mass_m_e": 0.72, "hole_frohlich_coupling": null, "hole_polaron_binding_meV": null, "hole_polaron_mass_m_e": null, "mean_longitudinal_polar_phonon_meV": 89}, "structure": {"cell": {"a": 5.142, "b": 5.141, "c": 7.338, "alpha": 74.44, "beta": 84.5, "gamma": 60.2}, "sites": [["Al", "1a", 0, 0, 0], ["Al", "1a", 0.3291, 0.3293, 0.0018], ["H", "1a", 0.3462, 0.5685, 0.2603], ["H", "1a", 0.4642, 0.9179, 0.8512], ["H", "1a", 0.6849, 0.8898, 0.2617], ["H", "1a", 0.9601, 0.2766, 0.2491], ["Si", "1a", 0.0055, 0.8013, 0.6126], ["Si", "1a", 0.6626, 0.4582, 0.6145], ["O", "1a", 0.0407, 0.7251, 0.8386], ["O", "1a", 0.056, 0.2261, 0.1351], ["O", "1a", 0.2767, 0.1065, 0.848], ["O", "1a", 0.2909, 0.6099, 0.1299], ["O", "1a", 0.3264, 0.6326, 0.5183], ["O", "1a", 0.6609, 0.3451, 0.8401], ["O", "1a", 0.6753, 0.992, 0.13], ["O", "1a", 0.785, 0.703, 0.5422], ["O", "1a", 0.8609, 0.1721, 0.518]], "relaxed_in": "r²SCAN+rVV10", "starting_structure": "a measured one from the Crystallography Open Database"}, "ground_state": {"method": "r²SCAN+rVV10", "program": "dft", "energy_above_hull_meV_per_atom": 10, "magnetic_order": "none"}, "notes_on_the_results": {"notes": ["ε∞ is 2.47 and ε₀ is 5.72, and 1/ε∞ − 1/ε₀, as a mean over directions, is 0.230. The longitudinal polar modes that screen most lie between 46 and 142 meV. One mean stands for them only roughly.", "Electrons, at Γ: the conductivity mass is 0.49, and α uses ⟨√m⟩² = 0.49. Summed over the polar modes, α is 2.05, and with a mean phonon of 89 meV the length √(ħ/2mω) is 9.3 Å. The polaron is bound by 188 meV, and its mass is 0.72.", "Holes, at the zone-boundary point k = (0.5, 0.5, 0): the conductivity mass is 4.9, and α uses ⟨√m⟩² = 6.4. Summed over the polar modes, α is 7.39, and with a mean phonon of 88 meV the length √(ħ/2mω) is 2.6 Å. The polaron is bound by 769 meV, and its mass is 300. With the band's anisotropy, the coupling is taken to add to the polaron's mass as α = 8.96 would in a round band. By direction and band, the masses run from about 3.3 to 36 or more, so one mass stands for them only roughly. The polaron's binding and mass are unsure, since so strongly coupled a carrier may well trap itself and hop, which a large polaron's model doesn't describe. None of these numbers for the holes counts as a value, since in r²SCAN+rVV10 another valley at a point near k = (0, 0.49, 0.25), or a flat stretch of the band, lies within 0.05 eV of their edge, and the model leaves that out."]}, "run_times": {"this_property": ["r²SCAN+rVV10 finite-difference Γ-point phonons with their ground state (17 atoms, 75 k-points): 3.3 min on 16 vCPUs (AMD EPYC).", "r²SCAN DFPT permittivity and Born charges with their ground state (17 atoms, 75 k-points, further k-points of its own for the field's response): 11 s on 16 vCPUs (AMD EPYC).", "r²SCAN+rVV10 single point with band energies, 5 runs (17 atoms, 75 k-points): from 6 s (bands at 189 k-points) to 10 s (bands at 90 k-points) on 16 vCPUs (AMD EPYC), summing to 42 s.", "Together these used 66 vCPU-minutes."]}}